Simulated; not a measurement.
{"formula": "Mg2ZrAg3", "space_group": "P4/mmm", "property": "orbital make-up of the electronic states", "method": {"name": "r²SCAN, with Löwdin's projections of the states", "program": "our DFT code", "known_error": "In our tests on 61 crystals, our DFT code and VASP agreed within 0.05 eV on a centre and 1 point on a share nine times in ten, but another choice of orbitals often changes a share by 10 to 60% of itself, and typically moves a centre by 0.1 eV, or by 0.3 for an early metal's d and 0.7 for a metal's p."}, "notes": ["Our DFT code projects the states on free atoms' orbitals, made orthogonal by Löwdin's method, and our own script averages over energy, so counts and shares are approximate.", "A shell's centre is the mean energy of the middle 80% of its filled states, over all its element's atoms, and its marks are the means around their 10% and 90% points. Its count includes its share of the bonds, so a formally empty shell has one too.", "Energies are from the Fermi level, and states are counted down to −12 eV, or −17 for Zr 4d. A shell may have gaps between its marks, so its centre is a mean and needn't be a level. Weight in a distant band can pull a mark far out, and the centre too.", "Densities of states are of both spins, and are converged to about 5%, except beside narrow peaks and in dips. Those at the Fermi level are averaged over about 0.1 eV, so beside a steep edge they take in its tail.", "The remaining notes are on the crystal's structure and ground state.", "r²SCAN can give a metal moments that are too large, or that the real one lacks, and can choose the wrong order."], "caution": "Some of these results are doubtful; see the notes after them.", "structure": {"cell": {"a": 3.229, "c": 10.765}, "sites": [["Mg", "2g", 0, 0, 0.3391], ["Zr", "1a", 0, 0, 0], ["Ag", "1d", 0.5, 0.5, 0.5], ["Ag", "2h", 0.5, 0.5, 0.1824]], "relaxed_in": "r²SCAN", "starting_structure": "a calculated one from the Alexandria database"}, "values": {"filled_shells": {"Zr 4d": {"electrons_per_atom": 3.2, "centre_eV": -1.65, "lower_mark_eV": -5.2, "upper_mark_eV": -0.3}, "Ag 4d": {"electrons_per_atom": 9.8, "centre_eV": -5.27, "lower_mark_eV": -5.9, "upper_mark_eV": -4.5}}, "states_at_the_fermi_level_per_eV_per_atom": 0.44, "mean_states_per_eV_per_atom_in_ranges_from_the_fermi_level": {"−1.5 to 0 eV": 0.49, "−0.3 to 0 eV": 0.49, "0 to 0.3 eV": 0.44, "0 to 1.5 eV": 0.4}, "shares_at_the_fermi_level_percent": {"Zr 4d": 43, "Ag 4d": 5, "the rest": 51}, "states_at_the_fermi_level_per_eV_per_atom_of_its_element": {"Zr 4d": 1.15, "Ag 4d": 0.047}}, "ground_state": {"method": "r²SCAN", "program": "our DFT code", "energy_above_hull_meV_per_atom": 39, "magnetic_order": "antiferromagnetic"}, "notes_on_the_results": {"notes": ["Within 1.5 eV of the Fermi level the density of states, per eV and atom and averaged over about 0.1 eV, is highest (0.56) at −0.40 eV. Within 1.5 eV of the Fermi level it is lowest (0.29) at the upper end of that range.", "The rest of the states lies in shells that aren't named, such as most elements' outer s, or in no orbital, as between the atoms. At the Fermi level it is so large that the named shells are a poor description. Most metals' empty p shells aren't projected on, so their neighbours' counts and shares take in part of that weight."]}, "run_times": {"this_property": ["Our DFT code, r²SCAN single point with density of states, 2 runs (12 atoms, 363 k-points, 1,200-point k-mesh for the density of states, spin-polarised): 21 to 36 s each on 16 vCPUs (AMD EPYC)."]}}